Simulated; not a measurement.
{"formula": "ZnSc2S4", "space_group": "Fd-3m", "property": "an insulator's gap by self-consistent GW, with excitons in the screening", "method": {"name": "QSGW with the vertex, starting from the crystal as relaxed in r²SCAN", "program": "VASP 6.6.1; our DFT code", "as_run": ["QSGW with the vertex, by VASP on top of our DFT code's G₀W₀, on the structure that r²SCAN relaxed in our DFT code, without spin–orbit coupling or phonons. Starting from HSE06, the levels and orbitals are iterated in both G and the screening, first plainly and then with the attraction between electrons and holes in the screening."], "by_quantity": ["band gap, least direct gap: QSGW with the vertex"], "in_general": "Quasiparticle self-consistent GW, with a vertex that adds the attraction between electrons and holes to its screening, and so removes most of plain QSGW's excess. A like method missed measured gaps by 0.3 eV on average over 101 crystals (Großmann and colleagues, 2025). Spin–orbit coupling and phonons, which both narrow gaps, are left out. Our DFT code calculates the first step and VASP the further cycles. Our own scripts extrapolate the first step in plane waves and k-points, add the cycles' change, corrected for their coarse mesh, and interpolate onto denser bands.", "caveats": ["The vertex's step is from 8 k-points, with 42 filled bands and 29 empty ones. The numerical error is about ±0.23 eV, its largest part from the vertex's bands and cycles."]}, "notes": ["QSGW with the vertex, by VASP on top of our DFT code's G₀W₀, on the structure that r²SCAN relaxed in our DFT code, without spin–orbit coupling or phonons. Starting from HSE06, the levels and orbitals are iterated in both G and the screening, first plainly and then with the attraction between electrons and holes in the screening.", "The attraction between electrons and holes makes the electrons screen more strongly, and that is what narrows the gap."], "values": {"band_gap_by_QSGW_with_the_vertex_in_eV": 2.27, "least_direct_gap_by_QSGW_with_the_vertex_in_eV": 2.27}, "structure": {"origin_choice": 2, "cell": {"a": 10.491}, "sites": [["Zn", "8a", 0.125, 0.125, 0.125], ["Sc", "16d", 0.5, 0.5, 0.5], ["S", "32e", 0.2545, 0.2545, 0.2545]], "relaxed_in": "r²SCAN", "starting_structure": "a calculated one from the Materials Project"}, "notes_on_the_results": {"notes": ["Band gap by QSGW with the vertex: 2.27 eV, direct, at Γ.", "Between the two edge states HSE06 gives a gap of 1.57 eV, one step of GW from it gives 2.28, QSGW gives 2.48 and QSGW with the vertex gives 2.27."], "on_the_method": {"uncertainty_of_the_calculation": {"band gap": "0.23 eV"}}}, "run_times": {"this_calculation": ["Our DFT code, G₀W₀@HSE06 quasiparticle energies with their ground state (14 atoms, 16 k-points, 713 bands, 100 eV screening cutoff): 51 s on 4 vCPUs (AMD EPYC).", "Our DFT code, G₀W₀@HSE06 quasiparticle energies with their ground state (14 atoms, 4×4×4 k-mesh, 713 bands, 100 eV screening cutoff): 99 s on 16 vCPUs (AMD EPYC).", "Our DFT code, G₀W₀@r²SCAN quasiparticle energies with their ground state, 3 runs (14 atoms, 4 k-points): from 14 s (771 bands, 105 eV screening cutoff) to 29 s (1,455 bands, 165 eV screening cutoff) on 4 vCPUs (AMD EPYC), summing to 59 s.", "Our DFT code, G₀W₀@r²SCAN quasiparticle energies with their ground state (14 atoms, 4 k-points, 2,814 bands, 260 eV screening cutoff): 41 s on 16 vCPUs (AMD EPYC).", "Our DFT code, r²SCAN single point with band energies (14 atoms, 5×5×5 k-mesh, bands at 3 k-points): 6 s on 4 vCPUs (Intel Xeon 6975P-C)."]}}